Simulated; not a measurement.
{"formula": "YMn3Al4O12", "space_group": "Im-3", "property": "lattice thermal conductivity", "of": {"temperature_K": 300}, "method": {"name": "the phonons' Boltzmann equation with three-phonon, four-phonon and isotope scattering but none by spins, and wave-like tunnelling between branches, on forces from r²SCAN+U", "program": "The DFT code, phono3py 4.13 and FourPhonon 1.3, with our own scripts for the force constants and the isotopes' scattering", "known_error": "In our test of r²SCAN near 300 K on 44 crystals that are bonded in three dimensions, it lay typically 13% above single crystals' measured values and 50% above polycrystals', and one in ten was off by a factor of 2. None of those was a metal or a magnet, or held hydrogen. Our tests used an earlier version of our scripts."}, "notes": ["The crystal is taken as perfectly ordered, and any mixing of its elements on one kind of site, as in a solid solution, would usually lower the conductivity, and greatly if their masses differ widely.", "The conductivity is a mean over directions, for the perfect lattice as it is at 0 K, whether or not that survives to this temperature.", "The force constants were fitted to the forces in 26 randomly displaced supercells, with Born charges found by perturbation theory with PBEsol+U, on the crystal as relaxed in that, with a U of 3.9 eV on Mn.", "The forces are those of the antiferromagnetic state that was calculated, at 0 K. Heat that the spins carry is left out, and so is their scattering of phonons. That scattering would lower the lattice's part, above all where the spins are disordered. In our test at 300 K, MnF₂, MnO and MnTe, and NiO and Fe₂O₃ with a U, came out at 0.7 to 1.4 times their measured conductivities, but Cr₂O₃ at 3.4 times.", "The strongest bonds set the cubic forces' share, which says little of a loosely held atom.", "The carriers' medians are weighted by the heat that each mode carries, and that of the free path needn't be the product of the other two. These medians follow whichever modes still carry the heat, so more scattering can raise them.", "Branches are counted from the lowest at each wavevector.", "The phonons' mesh has 343 wavevectors, and a listed mode's share of the heat is that of all its equivalent wavevectors together. The modes nearest Γ also stand for the longer waves that the mesh misses, so their shares, and those of the lowest frequencies, depend on the mesh.", "Tunnelling between branches is in the conductivity, and is left out of the shares of the heat and of the medians.", "The grains' walls are taken to scatter every phonon.", "The heat capacity and the diffusivity too are the vibrations' alone.", "Wavevectors q are in the reciprocal axes of the conventional cell.", "The remaining notes are on the crystal's structure and ground state.", "In our tests on oxides, the gap in r²SCAN with a U missed measured ones by 0.5 eV on average, and was about as often too wide as too narrow.", "r²SCAN+U can choose the wrong magnetic order, or give one to a crystal that really has none."], "values": {"conductivity_W_per_m_K": null, "isotopically_pure_conductivity_W_per_m_K": null, "conductivity_in_100_nm_grains_W_per_m_K": 6.6, "frequency_below_which_heat_is_carried_in_100_nm_grains_cm-1": {"50%": 136, "90%": 453}, "percent_of_heat_by_the_lowest_three_branches_in_100_nm_grains": 49, "lattice_thermal_diffusivity_mm2_per_s": null, "isochoric_heat_capacity_MJ_per_m3_K": 3.13, "heat_carriers": null, "frequency_below_which_heat_is_carried_cm-1": {"50%": 85, "90%": 372}, "percent_of_heat_by_frequency_cm-1": {"0 to 50": 6, "50 to 100": 59, "100 to 150": 11, "150 to 200": 6, "200 to 250": 4, "250 to 300": 1, "300 to 350": 3, "350 to 400": 3, "400 to 450": 3, "450 to 500": 2, "over 500": 3}, "percent_of_heat_by_branch": {"1": 14, "2": 36, "3": 23, "4": 0, "5": 1, "6": 3, "7 to 60": 24}, "modes_that_carry_the_most_heat": [{"branch": 2, "at": "q = (1/7, 1/7, 0)", "equivalent_wavevectors": 12, "frequency_cm-1": 52, "speed_km_per_s": 5.4, "lifetime_ps": 62, "percent_of_heat": 22.2}, {"branch": 3, "at": "q = (1/7, 1/7, 0)", "equivalent_wavevectors": 12, "frequency_cm-1": 85, "speed_km_per_s": 8.5, "lifetime_ps": 23, "percent_of_heat": 20.6}, {"branch": 1, "at": "q = (1/7, 1/7, 0)", "equivalent_wavevectors": 12, "frequency_cm-1": 48, "speed_km_per_s": 4.7, "lifetime_ps": 22, "percent_of_heat": 6.1}, {"branch": 2, "at": "q = (2/7, 0, 0)", "equivalent_wavevectors": 6, "frequency_cm-1": 72, "speed_km_per_s": 5.1, "lifetime_ps": 32, "percent_of_heat": 4.4}, {"branch": 2, "at": "q = (2/7, 1/7, 1/7)", "equivalent_wavevectors": 24, "frequency_cm-1": 83, "speed_km_per_s": 4.4, "lifetime_ps": 12, "percent_of_heat": 4.1}, {"branch": 1, "at": "q = (2/7, 0, 0)", "equivalent_wavevectors": 6, "frequency_cm-1": 72, "speed_km_per_s": 5.0, "lifetime_ps": 22, "percent_of_heat": 2.8}, {"branch": 1, "at": "q = (2/7, 1/7, 1/7)", "equivalent_wavevectors": 24, "frequency_cm-1": 80, "speed_km_per_s": 4.0, "lifetime_ps": 7.8, "percent_of_heat": 2.2}, {"branch": 6, "at": "q = (2/7, 1/7, 1/7)", "equivalent_wavevectors": 24, "frequency_cm-1": 138, "speed_km_per_s": 5.4, "lifetime_ps": 3.5, "percent_of_heat": 1.9}], "heat_capacity_weighted_anharmonic_linewidth_percent_of_frequency": 1.3, "cubic_forces_at_classical_thermal_displacements_percent_of_harmonic": 11, "four_phonon_percent_of_heat_carrying_phonons_scattering": null, "tunnelling_percent_of_conductivity": null}, "structure": {"cell": {"a": 7.174}, "sites": [["Y", "2a", 0, 0, 0], ["Mn", "6b", 0, 0.5, 0.5], ["Al", "8c", 0.25, 0.25, 0.25], ["O", "24g", 0, 0.181, 0.3021]], "relaxed_in": "r²SCAN+U (U = 1.7 eV on Mn)", "starting_structure": "a calculated one from the Open Quantum Materials Database"}, "ground_state": {"method": "r²SCAN+U", "program": "dft", "energy_above_hull_meV_per_atom": 3, "magnetic_order": "antiferromagnetic"}, "notes_on_the_results": {"notes": ["The isotopes' scattering is by Tamura's formula, with each atom's density of modes from our own sum over 16,666 wavevectors, in place of phono3py's widths. The Boltzmann equation's time includes two further solutions that were made as checks.", "The bulk crystal's conductivity isn't settled, since in the relaxation-time approximation it changes by 15% between a coarser mesh of phonons and this one. That goes for the figures that rest on it too, and the value in grains and the shares of the heat are only rough.", "The conductivity would be 7% higher without four-phonon scattering, and unchanged in the relaxation-time approximation.", "Our own correction for the longest sound waves, which phono3py's mesh samples poorly, gives 21% of the conductivity.", "Tunnelling isn't calculated again for the mean values without four-phonon scattering, with one isotope of each element and in grains, but is held at 0.71 W/(m K).", "By the fitted force constants, the lowest optical mode at Γ is 120 cm⁻¹, with 73% of its kinetic energy on Mn and 16% on Y; and the lowest mode of the waves that double the cell, at N, is 105 cm⁻¹, moving the atoms mostly across the wavevector, with 55% of its kinetic energy on Y and 34% on Mn.", "A separate calculation of its harmonic spectrum, by frozen waves, found no imaginary mode at its own wavevectors."]}, "run_times": {"this_property": ["Drawing of randomly displaced supercells: 3 s on 4 vCPUs (Intel Xeon).", "r²SCAN+U single point, 30 runs (spin-polarised): from 28 s (120 atoms, 4 k-points) to 3.5 min (200 atoms, 2×2×2 k-mesh) on 16 vCPUs, summing to 35 min.", "PBEsol+U single point, 2 runs (40 atoms, 32 k-points, spin-polarised): 9 to 16 s each on 4 vCPUs (AMD EPYC).", "PBEsol+U single point (40 atoms, 108 k-points, spin-polarised): 8 s on 16 vCPUs (AMD EPYC).", "PBEsol+U search for the lowest filling of the orbitals (40 atoms, 2×2×2 k-mesh, spin-polarised, light settings): 9 s on 4 vCPUs (AMD EPYC).", "PBEsol+U relaxation (40 atoms, 32 k-points, spin-polarised, 5 steps): 11 s on 16 vCPUs (AMD EPYC).", "PBEsol+U single point with band energies, 4 runs (40 atoms, 108 k-points, spin-polarised): from 9 s (bands at 16 k-points) to 13 s (bands at 13 k-points) on 16 vCPUs (AMD EPYC), summing to 45 s.", "PBEsol+U DFPT permittivity and Born charges with their ground state (40 atoms, 54 k-points, 96-point k-mesh for the field's response in a reduced basis, spin-polarised): 7.8 min on 16 vCPUs (AMD EPYC).", "phono3py and FourPhonon, phonon Boltzmann transport with three-phonon scattering and randomly sampled four-phonon processes, after a fit of force constants to given forces (20 atoms, 343 three-phonon q-points): 2.4 min on 16 vCPUs (AMD EPYC).", "Together these used 12 vCPU-hours."]}}